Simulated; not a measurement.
{"formula": "K2TlLaO4", "space_group": "P2/m", "property": "Bader charges", "method": {"name": "r²SCAN, with Bader's analysis of the density", "program": "our DFT code", "known_error": "In our tests on over 100 crystals, our DFT code's and VASP's mean charges of an element differed by 0.01 e in the median, and by about 0.3 e at most, in perchlorates, where our DFT code's match a calculation with all the electrons."}, "notes": ["Sites are numbered by element in the order of the structure's list, and are given only where an element's atoms differ by 0.05 e or more.", "A Bader charge is not an oxidation state: in a salt it's usually smaller, and in an alloy it also counts how the atoms share the space.", "Our own script averages the atoms' charges, and gives any maximum of the density on a bond between two like atoms of a non-metal or metalloid to those atoms.", "The values leave out spin–orbit coupling.", "The remaining notes are on the crystal's structure and ground state.", "The gap in r²SCAN is typically 20 to 30% too narrow, by our tests."], "structure": {"cell": {"a": 6.095, "b": 3.605, "c": 6.597, "beta": 108.87}, "sites": [["K", "1a", 0, 0, 0], ["K", "1e", 0.5, 0.5, 0], ["Tl", "1f", 0, 0.5, 0.5], ["La", "1g", 0.5, 0, 0.5], ["O", "2m", 0.2206, 0, 0.6989], ["O", "2n", 0.2634, 0.5, 0.2999]], "relaxed_in": "r²SCAN", "starting_structure": "a calculated one from the Alexandria database"}, "values": {"mean_charges_e": {"K": 0.82, "Tl": 1.43, "La": 2.07, "O": -1.28}, "charges_of_unlike_sites_e": {"O1": -1.24, "O2": -1.33}, "mean_basin_volumes_Å3": {"K": 18.9, "Tl": 17.6, "La": 18.6, "O": 15.8}}, "ground_state": {"method": "r²SCAN", "program": "our DFT code", "energy_above_hull_meV_per_atom": 45, "magnetic_order": "none"}, "run_times": {"this_property": ["Our DFT code, r²SCAN single point with Bader charges (8 atoms, 280 k-points): 29 s on 4 vCPUs (Intel Xeon)."]}}